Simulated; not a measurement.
{"formula": "Cu2HgGeS4", "space_group": "I-42m", "property": "phonon-limited carrier mobility", "of": {"carriers": "holes"}, "method": {"name": "An attempt at the Boltzmann equation with all phonons and electron–phonon matrix elements in PBEsol at the structure given", "program": "ABINIT 10.8.3"}, "notes": ["The remaining notes are on the crystal's structure and ground state.", "The ground state's two gaps alone don't show whether spin–orbit coupling has inverted the bands.", "r²SCAN puts Cu's and Ag's filled d levels too high, so such a compound's gap is typically 0.6 to 1.1 eV too narrow, and can close."], "caution": "Some of these results are doubtful; see the notes after them.", "values": {"drift_mobility_300K_cm2_per_V_s": null}, "structure": {"cell": {"a": 5.507, "c": 10.494}, "sites": [["Cu", "4d", 0, 0.5, 0.25], ["Hg", "2a", 0, 0, 0], ["Ge", "2b", 0, 0, 0.5], ["S", "8i", 0.2251, 0.2251, 0.365]], "relaxed_in": "r²SCAN", "starting_structure": "a measured one from the Crystallography Open Database"}, "ground_state": {"method": "r²SCAN", "program": "our DFT code", "energy_above_hull_meV_per_atom": 0, "magnetic_order": "none"}, "notes_on_the_results": {"notes": ["No value is given, since we calculate the scattering in PBEsol, in which this crystal's valence and conduction bands overlap or lie under 0.1 eV apart, or else meet once spin–orbit coupling is added."], "on_the_method": {"known_error": "It leaves out defects, dopants, polarons and two-phonon scattering, and our tests, in which ten mobilities came out 0.7 to 3.2 times those measured, had no run that failed a check, as this one did."}}, "run_times": {"this_property": ["ABINIT, PBEsol search for band valleys with its ground state (8 atoms): 7.5 min on 32 vCPUs (Intel Xeon)."]}}